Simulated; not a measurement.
{"formula": "YFeGe2O7", "space_group": "C2/m", "property": "magnetocrystalline anisotropy and orbital moments", "method": {"name": "r²SCAN with spin–orbit coupling, in the projected form, by second variation", "program": "dft", "known_error": "On insulators with first-row d³ or high-spin d⁵ ions in our tests, it missed the measured anisotropy by up to 0.35 meV per magnetic atom. On eight of those in the DFT code, second variation missed by up to 0.13 meV, which was half of that crystal's measured value, and gave the wrong sign for one with a tiny anisotropy. r²SCAN has no unique form for spins that can tilt. On 60 random magnets with small cells, in the DFT code but with older PAW data and coarser k-meshes, the spin–orbit part in its multicollinear form, which we trust less, differed from the projected form's by a median of 21%, and had the other sign for 6. In the projected form, second variation came within 10% of self-consistent runs for 56 of the 58 of those that had both."}, "notes": ["The anisotropy is for 0 K, and includes the dipolar energy. We haven't tested the orbital moments against measurements.", "An element's sites are numbered as they come in the structure.", "The remaining notes are on the crystal's structure and ground state.", "In our tests on oxides, the gap in r²SCAN with a U missed measured ones by 0.5 eV on average, and was about as often too wide as too narrow.", "r²SCAN+U can choose the wrong magnetic order, or give one to a crystal that really has none."], "caution": "Some of these results are doubtful; see the notes after them.", "values": {"anisotropy_constant_MJ_per_m3": 0.12, "anisotropy_energy_meV_per_magnetic_atom": 0.11, "easy_axis": "[0.28 0 1]", "hard_axis": "b", "direction_is_clear_of_the_known_error": false, "orbital_moments_μB": {"spins along [0.28 0 1]": {"Fe": 0.015}, "spins along [1 0 0.03]": {"Fe": 0.014}}}, "structure": {"cell": {"a": 10.761, "b": 8.515, "c": 6.712, "beta": 117.64}, "sites": [["Y", "4g", 0, 0.2112, 0], ["Fe", "4h", 0, 0.3029, 0.5], ["Ge", "4i", 0.2211, 0, 0.516], ["Ge", "4i", 0.3006, 0, 0.0707], ["O", "4i", 0.1303, 0, 0.0297], ["O", "4i", 0.3167, 0, 0.8142], ["O", "4i", 0.3682, 0, 0.4648], ["O", "8j", 0.1122, 0.3217, 0.8297], ["O", "8j", 0.1125, 0.1649, 0.4036]], "relaxed_in": "r²SCAN+U (U = 2.5 eV on Fe)", "starting_structure": "a measured one from the Crystallography Open Database"}, "ground_state": {"method": "r²SCAN+U", "program": "dft", "energy_above_hull_meV_per_atom": 24, "magnetic_order": "antiferromagnetic"}, "notes_on_the_results": {"notes": ["In the calculated order, spins are opposed in all of the Fe–Fe pairs at 3.36 Å. The real crystal's pattern can be another.", "Spin–orbit coupling is added to the collinear state by second variation. In r²SCAN the spin moments within atomic spheres are Fe ±3.93, O4 ±0.10, O5 ±0.11 μB. This calculation leaves out the U, so its moments and gap differ from the ground state's. Without spin–orbit coupling, and on a rough k-mesh, the gap is about 2.2 eV.", "The easiest direction comes out as [0.28 0 1]. Spins along [1 0 0.03] cost 0.106 meV per magnetic atom more, and along b, the hardest, 0.158. The barrier between the first two is K = 0.125 MJ/m³. In our tests on insulators semilocal functionals have missed by as much as this K, so which direction is easiest is in some doubt.", "In meV per magnetic atom, the energy along [1 0 0.03] less that along [0.28 0 1] is made of +0.109 from spin–orbit coupling in second variation and −0.003 from the dipolar fields between the atoms (without a sample's shape). Half the change in each element's spin–orbit energy is Y +0.009, Fe +0.096, Ge +0.003, O +0.003. That splits what two elements cause together equally between them, and would add up to the first part if second order were exact.", "Orbital moments are means over a site's atoms, projected on orthogonalised (Löwdin) atomic orbitals, in second variation, and positive where parallel to the atom's spin.", "The dipolar part is summed over the spin density of the run without spin–orbit coupling. It leaves out each atom's field on itself, taking an atom to be all the points that lie nearest to it. With touching spheres as the atoms, it would be −0.010 meV per magnetic atom, in place of −0.003.", "In its projected form, r²SCAN sees the spin density only along the direction that is being tested, so a tilt of the spins away from that direction has no exchange field.", "The finest k-mesh has 96 points, with a smearing of 0.05 eV. The directions are compared by their free energies at that smearing. The PAW data and the cutoff, of 594 eV, are the defaults of the DFT code.", "The remaining notes are on the crystal's structure and ground state.", "The crystal's relaxation began in space group P2_1/m with 44 atoms in the primitive cell, and ended within 0.03 Å of the higher symmetry of space group C2/m."]}, "run_times": {"this_property": ["r²SCAN single point (88 atoms, 12 k-points, spin-polarised): 48 s on 16 vCPUs (Intel Xeon).", "NumPy and SciPy, dipolar sum over the spin density: 47 s on 16 vCPUs (Intel Xeon).", "r²SCAN single point with force-theorem magnetic anisotropy, continued from the converged state, 2 runs (88 atoms, 12 k-points, spin-polarised): 2.5 min and 8.4 min (96-point k-mesh for the non-self-consistent bands) on 16 vCPUs (Intel Xeon).", "Together these used 3.3 vCPU-hours."]}}